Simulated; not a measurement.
{"formula": "CoNiRh", "space_group": "P2_1/m", "property": "magnetic ground state among collinear orders", "method": {"name": "r²SCAN", "program": "dft", "known_error": "On metals of V to Ni other than oxides and halides in our tests, it told rightly whether a magnet has a net moment or is an antiferromagnet in 82 of 96, made strong magnets' net moments 14% too large on average, and gave moments to 13 of 22 that have no magnetic order. Its competing phases and elements may have used any of our builds. Put on one zero, their energies agreed within 0.13 meV per atom in nine of ten, but about one magnetic run in fifty ended in another state."}, "notes": ["The moments are spins alone, and a site's is that within a sphere whose radius is about 0.4 of its atom's shortest bond.", "Moments that are too large can reverse the polarisation's sign, as they do in iron.", "r²SCAN puts the magnetic metals Cr, Fe and Co too low in energy beside many of their compounds, so one that has been made can seem unstable, most of all where that element is among its competing phases.", "In our tests r²SCAN made most magnetic metals' net moments too large, a few by over half. A weak moment can be several times too large, and even a large one may not be real."], "caution": "Some of these results are doubtful; see the notes after them.", "values": {"magnetic_order": "ferromagnetic", "kind_of_order_is_decided_in_this_method": true, "net_moment_μB_per_formula_unit": 3.65, "magnetisation_T": 1.19, "site_moments_μB": {"Co": 2.13, "Ni": 0.91, "Rh": 0.83}, "spin_polarisation_at_fermi_level_percent": -61, "list_of_orders": [{"order": "parallel spins", "energy_meV_per_magnetic_atom": 0}, {"order": "spins opposed in none of the Co–Co pairs at 2.45 Å, none of the Co–Rh pairs at 2.52 Å, half of the Ni–Ni pairs at 2.57 Å and none of the Co–Co pairs at 2.67 Å", "energy_meV_per_magnetic_atom": 22}, {"order": "spins opposed in none of the Co–Co pairs at 2.45 Å, none of the Co–Rh pairs at 2.52 Å, all of the Ni–Ni pairs at 2.57 Å and none of the Co–Co pairs at 2.67 Å (0.6 μB on Rh)", "energy_meV_per_magnetic_atom": 42}, {"order": "spins opposed in all of the Co–Co pairs at 2.45 Å, none of the Co–Rh pairs at 2.52 Å, none of the Ni–Ni pairs at 2.57 Å and none of the Co–Co pairs at 2.67 Å (0.7 μB on Ni and 0.5 μB on Rh)", "energy_meV_per_magnetic_atom": 156}]}, "structure": {"cell": {"a": 4.406, "b": 2.608, "c": 6.433, "beta": 104.09}, "sites": [["Co", "2e", 0.2329, 0.25, 0.4937], ["Ni", "2e", 0.0237, 0.25, 0.8324], ["Rh", "2e", 0.4786, 0.25, 0.1782]], "relaxed_in": "r²SCAN", "starting_structure": "a calculated one from the Alexandria database"}, "ground_state": {"method": "r²SCAN", "program": "dft", "energy_above_hull_meV_per_atom": 41}, "notes_on_the_results": {"notes": ["By their coarse meshes of k-points, the list's energies can be several meV off.", "The polarisation is averaged over about 0.1 eV, and is negative since it favours the minority spin.", "This is the lowest state found from 35 collinear starts. The list's distances and energies, per Co or Ni atom, are from rougher runs with fewer k-points, on the structure relaxed from parallel spins. With the two compared states relaxed and with the full k-points, the best other state of short period (spins opposed in none of the Co–Co pairs at 2.45 Å, none of Co–Rh at 2.52 Å, all of Ni–Ni at 2.57 Å and none of Co–Co at 2.67 Å) lies 40 meV per Co or Ni atom higher. An order that turns over less often, as with two layers up and two down, or unevenly, as with one spin in four, lies closer to parallel spins, at +21 meV per Co or Ni atom with the full k-points, but isn't counted as the best other state. The list leaves out further states, from +100 up.", "The ground state leaves out spin–orbit coupling, which is strong on Rh, and can change or remove the moments, and with them the order and any gap."]}}